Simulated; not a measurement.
{"formula": "C12H9AuCl3N3", "space_group": "P-1", "property": "Bader charges", "method": {"name": "r²SCAN+rVV10, with Bader's analysis of the density", "program": "our DFT code", "known_error": "In our tests on over 100 crystals, our DFT code's and VASP's mean charges of an element differed by 0.01 e in the median, and by about 0.3 e at most, in perchlorates, where our DFT code's match a calculation with all the electrons."}, "notes": ["Sites are numbered by element in the order of the structure's list, and are given only where an element's atoms differ by 0.05 e or more.", "A Bader charge is not an oxidation state: in a salt it's usually smaller, and in an alloy it also counts how the atoms share the space.", "Our own script averages the atoms' charges, and gives any maximum of the density on a bond between two like atoms of a non-metal or metalloid to those atoms.", "The values leave out spin–orbit coupling."], "caution": "The crystal's structure or ground state is in some doubt; see the notes after the results.", "structure": {"cell": {"a": 7.762, "b": 9.791, "c": 9.793, "alpha": 112.44, "beta": 96.3, "gamma": 99.56}, "sites": [["Au", "2i", 0.1956, 0.1913, 0.1516], ["C", "2i", 0.0865, 0.7595, 0.3852], ["C", "2i", 0.1191, 0.7086, 0.4975], ["C", "2i", 0.1228, 0.6813, 0.2436], ["C", "2i", 0.1857, 0.5788, 0.4635], ["C", "2i", 0.1887, 0.5531, 0.2233], ["C", "2i", 0.2428, 0.3198, 0.0377], ["C", "2i", 0.2729, 0.5213, 0.9765], ["C", "2i", 0.3148, 0.4052, 0.8621], ["C", "2i", 0.3275, 0.1436, 0.8135], ["C", "2i", 0.3732, 0.3886, 0.7264], ["C", "2i", 0.3831, 0.1298, 0.6835], ["C", "2i", 0.4066, 0.2532, 0.6388], ["N", "2i", 0.2205, 0.5019, 0.3285], ["N", "2i", 0.2304, 0.4661, 0.0817], ["N", "2i", 0.2938, 0.2808, 0.903], ["H", "2i", 0.0322, 0.8591, 0.407], ["H", "2i", 0.0923, 0.7674, 0.6087], ["H", "2i", 0.1004, 0.7203, 0.1547], ["H", "2i", 0.2122, 0.5343, 0.5474], ["H", "2i", 0.2739, 0.6361, 0.991], ["H", "2i", 0.3076, 0.0553, 0.8547], ["H", "2i", 0.3958, 0.4863, 0.6987], ["H", "2i", 0.4109, 0.0225, 0.6148], ["H", "2i", 0.4515, 0.2384, 0.5342], ["Cl", "2i", 0.104, 0.8111, 0.8959], ["Cl", "2i", 0.1419, 0.0496, 0.2929], ["Cl", "2i", 0.5046, 0.8053, 0.8101]], "relaxed_in": "r²SCAN+rVV10", "starting_structure": "a measured one from the Crystallography Open Database"}, "values": {"mean_charges_e": {"Au": 0.82, "C": 0.3, "N": -1.34, "H": 0.11, "Cl": -0.46}, "charges_of_unlike_sites_e": {"C1": -0.02, "C2": -0.02, "C3": 0.0, "C4": 0.56, "C5": 0.94, "C6": 0.99, "C7": 0.39, "C8": 0.32, "C9": 0.35, "C10": 0.01, "C11": 0.04, "C12": 0.0, "N1": -1.29, "N2": -1.35, "N3": -1.37, "H1": 0.1, "H2": 0.12, "H3": 0.1, "H4": 0.07, "H5": 0.16, "H6": 0.15, "H7": 0.11, "H8": 0.09, "H9": 0.1, "Cl1": -0.43, "Cl2": -0.51, "Cl3": -0.42}, "mean_basin_volumes_Å3": {"Au": 19.3, "C": 10.2, "N": 12.1, "H": 6.2, "Cl": 31.0}}, "ground_state": {"method": "r²SCAN+rVV10", "program": "our DFT code", "energy_above_hull_meV_per_atom": 302, "magnetic_order": "none"}, "notes_on_the_results": {"notes": ["The remaining notes are on the crystal's structure and ground state.", "Its volume ends 5% smaller than in the measured structure from which it began. The calculation leaves out thermal and zero-point expansion.", "In our tests on crystals of molecules, so narrow a gap in r²SCAN+rVV10 was typically 25 to 40% narrower than HSE06's."]}, "run_times": {"this_property": ["Our DFT code, r²SCAN+rVV10 single point with Bader charges (56 atoms, 80 k-points): 53 s on 16 vCPUs (AMD EPYC)."]}}